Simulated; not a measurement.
{"formula": "Hf3IrN", "space_group": "Cmcm", "property": "Bader charges", "method": {"name": "r²SCAN, with Bader's analysis of the density", "program": "our DFT code", "known_error": "In our tests on over 100 crystals, our DFT code's and VASP's mean charges of an element differed by 0.01 e in the median, and by about 0.3 e at most, in perchlorates, where our DFT code's match a calculation with all the electrons."}, "notes": ["Sites are numbered by element in the order of the structure's list, and are given only where an element's atoms differ by 0.05 e or more.", "A Bader charge is not an oxidation state: in a salt it's usually smaller, and in an alloy it also counts how the atoms share the space.", "Our own script averages the atoms' charges, and gives any maximum of the density on a bond between two like atoms of a non-metal or metalloid to those atoms.", "Electrons between the atoms, as in an electride, count as an atom's unless the density has a maximum there.", "The values leave out spin–orbit coupling."], "structure": {"cell": {"a": 3.237, "b": 11.522, "c": 8.749}, "sites": [["Hf", "4c", 0, 0.0535, 0.25], ["Hf", "8f", 0, 0.3693, 0.0575], ["Ir", "4c", 0, 0.745, 0.25], ["N", "4a", 0, 0, 0]], "relaxed_in": "r²SCAN", "starting_structure": "a calculated one from the Alexandria database"}, "values": {"mean_charges_e": {"Hf": 1.54, "Ir": -2.64, "N": -1.98}, "charges_of_unlike_sites_e": {"Hf1": 1.32, "Hf2": 1.65}, "mean_basin_volumes_Å3": {"Hf": 14.0, "Ir": 27.4, "N": 12.1}}, "ground_state": {"method": "r²SCAN", "program": "our DFT code", "energy_above_hull_meV_per_atom": 0, "magnetic_order": "none"}, "run_times": {"this_property": ["Our DFT code, r²SCAN single point with Bader charges (10 atoms, 600 k-points): 53 s on 4 vCPUs (AMD EPYC)."]}}